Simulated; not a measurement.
{"formula": "MgCr2S4", "space_group": "Fd-3m", "property": "lattice thermal conductivity", "of": {"temperature_K": 600}, "method": {"name": "the phonons' Boltzmann equation with three-phonon, four-phonon and isotope scattering but none by spins, and wave-like tunnelling between branches, on forces from r²SCAN", "program": "The DFT code, phono3py 4.13 and FourPhonon 1.3, with our own scripts for the force constants", "known_error": "In our test of r²SCAN near 300 K on 44 crystals that are bonded in three dimensions, it lay typically 13% above single crystals' measured values and 50% above polycrystals', and one in ten was off by a factor of 2. None of those was a metal or a magnet, or held hydrogen."}, "notes": ["The crystal is taken as perfectly ordered, and any mixing of its elements on one kind of site, as in a solid solution, would usually lower the conductivity, and greatly if their masses differ widely.", "The conductivity is a mean over directions, for the perfect lattice as it is at 0 K, whether or not that survives to this temperature.", "The force constants were fitted to the forces in 44 randomly displaced supercells, with Born charges found by perturbation theory with PBEsol+U, on the crystal as relaxed in that, with a U of 2.8 eV on Cr.", "The forces are those of the ferromagnetic state that was calculated, at 0 K. Heat that the spins carry is left out, and so is their scattering of phonons. That scattering would lower the lattice's part, above all where the spins are disordered. In our test at 300 K, MnF₂, MnO and MnTe, and NiO and Fe₂O₃ with a U, came out at 0.7 to 1.4 times their measured conductivities, but Cr₂O₃ at 3.4 times.", "The strongest bonds set the cubic forces' share, which says little of a loosely held atom.", "The carriers' medians are weighted by the heat that each mode carries, and that of the free path needn't be the product of the other two. These medians follow whichever modes still carry the heat, so more scattering can raise them.", "Branches are counted from the lowest at each wavevector.", "The phonons' mesh has 729 wavevectors, and a listed mode's share of the heat is that of all its equivalent wavevectors together. The modes nearest Γ also stand for the longer waves that the mesh misses, so their shares, and those of the lowest frequencies, depend on the mesh.", "Tunnelling between branches is in the conductivity, and is left out of the shares of the heat and of the medians.", "The heat capacity and the diffusivity too are the vibrations' alone.", "Wavevectors q are in the reciprocal axes of the conventional cell.", "The remaining notes are on the crystal's structure and ground state.", "r²SCAN can choose the wrong magnetic order, or give one to a crystal that really has none."], "caution": "The crystal's structure or ground state is in some doubt; see the notes after the results.", "structure": {"origin_choice": 2, "cell": {"a": 10.179}, "sites": [["Mg", "8a", 0.125, 0.125, 0.125], ["Cr", "16d", 0.5, 0.5, 0.5], ["S", "32e", 0.2626, 0.2626, 0.2626]], "relaxed_in": "r²SCAN", "starting_structure": "a calculated one from the Materials Project"}, "values": {"conductivity_W_per_m_K": 9.5, "isotopically_pure_conductivity_W_per_m_K": 9.6, "conductivity_in_100_nm_grains_W_per_m_K": 5.6, "frequency_below_which_heat_is_carried_in_100_nm_grains_cm-1": {"50%": 86, "90%": 224}, "percent_of_heat_by_the_lowest_three_branches_in_100_nm_grains": 67, "lattice_thermal_diffusivity_mm2_per_s": 4.5, "isochoric_heat_capacity_MJ_per_m3_K": 2.12, "heat_carriers": {"median_free_path_nm": 60, "median_speed_km_per_s": 3.4, "median_lifetime_ps": 15, "percent_of_heat_capacity_that_carries_half_the_heat": 0.95}, "frequency_below_which_heat_is_carried_cm-1": {"50%": 66, "90%": 171}, "percent_of_heat_by_frequency_cm-1": {"0 to 50": 36, "50 to 75": 19, "75 to 100": 21, "100 to 125": 5, "125 to 150": 6, "150 to 175": 4, "175 to 200": 2, "200 to 225": 1, "225 to 250": 2, "over 250": 4}, "percent_of_heat_by_branch": {"1": 23, "2": 33, "3": 24, "4": 1, "5": 3, "6": 4, "7 to 42": 13}, "modes_that_carry_the_most_heat": [{"branch": 3, "at": "q = (1/9, 1/9, 1/9)", "equivalent_wavevectors": 8, "frequency_cm-1": 43, "speed_km_per_s": 6.7, "lifetime_ps": 54, "percent_of_heat": 8.3}, {"branch": 2, "at": "q = (1/3, 1/9, 1/9)", "equivalent_wavevectors": 24, "frequency_cm-1": 43, "speed_km_per_s": 3.4, "lifetime_ps": 42, "percent_of_heat": 3.6}, {"branch": 2, "at": "q = (2/9, 2/9, 0)", "equivalent_wavevectors": 12, "frequency_cm-1": 39, "speed_km_per_s": 3.8, "lifetime_ps": 63, "percent_of_heat": 3.6}, {"branch": 3, "at": "q = (1/3, 1/9, 1/9)", "equivalent_wavevectors": 24, "frequency_cm-1": 76, "speed_km_per_s": 6.0, "lifetime_ps": 13, "percent_of_heat": 3.4}, {"branch": 2, "at": "q = (2/9, 0, 0)", "equivalent_wavevectors": 6, "frequency_cm-1": 28, "speed_km_per_s": 3.8, "lifetime_ps": 88, "percent_of_heat": 3.0}, {"branch": 1, "at": "q = (2/9, 0, 0)", "equivalent_wavevectors": 6, "frequency_cm-1": 28, "speed_km_per_s": 3.8, "lifetime_ps": 88, "percent_of_heat": 3.0}, {"branch": 3, "at": "q = (2/9, 0, 0)", "equivalent_wavevectors": 6, "frequency_cm-1": 44, "speed_km_per_s": 6.0, "lifetime_ps": 34, "percent_of_heat": 2.9}, {"branch": 1, "at": "q = (1/3, 1/9, 1/9)", "equivalent_wavevectors": 24, "frequency_cm-1": 40, "speed_km_per_s": 3.7, "lifetime_ps": 28, "percent_of_heat": 2.8}], "heat_capacity_weighted_anharmonic_linewidth_percent_of_frequency": 1.1, "cubic_forces_at_classical_thermal_displacements_percent_of_harmonic": 22, "four_phonon_percent_of_heat_carrying_phonons_scattering": 9, "tunnelling_percent_of_conductivity": 4}, "ground_state": {"method": "r²SCAN", "program": "dft", "energy_above_hull_meV_per_atom": 0, "magnetic_order": "ferromagnetic"}, "notes_on_the_results": {"notes": ["The conductivity would be 11% higher without four-phonon scattering, and 1% lower in the relaxation-time approximation.", "Our own correction for the longest sound waves, which phono3py's mesh samples poorly, gives 12% of the conductivity.", "The grains' walls are taken to scatter every phonon. The conductivity in grains includes 0.36 W/(m K) of tunnelling, which was calculated again with the walls' scattering added to the modes' widths.", "Tunnelling isn't calculated again for the mean values without four-phonon scattering and with one isotope of each element, but is held at 0.40 W/(m K).", "By the fitted force constants, the lowest optical mode at Γ is 132 cm⁻¹, with 54% of its kinetic energy on Cr and 46% on S; and the lowest mode of the waves that double the cell, at L, is 70 cm⁻¹, moving the atoms mostly across the wavevector, with 51% of its kinetic energy on S and 43% on Cr. A mode can be low because its atoms are heavy, so these shares needn't show which atom is held most loosely.", "A separate calculation of its harmonic spectrum, by frozen waves, found no imaginary mode at its own wavevectors.", "The remaining notes are on the crystal's structure and ground state.", "Without a U, the gap in r²SCAN of a compound with moments on an open d shell can be several times too narrow."]}, "run_times": {"this_property": ["Drawing of randomly displaced supercells: 1 s on 4 vCPUs (Intel Xeon).", "r²SCAN single point, 34 runs (spin-polarised): from 10 s (42 atoms, 9 k-points) to 52 s (70 atoms, 16 k-points) on 16 vCPUs, summing to 15 min.", "r²SCAN single point, 2 runs (spin-polarised): 4 s (56 atoms, 12 k-points) and 4 s (70 atoms, 9 k-points) on one H100 GPU.", "r²SCAN single point, 12 runs (spin-polarised): from 24 s (42 atoms, 12 k-points) to 4.7 min (70 atoms, 2×2×2 k-mesh) on 4 vCPUs, summing to 19 min.", "PBEsol+U single point, 2 runs (14 atoms, spin-polarised): 7 s (4×4×4 k-mesh) and 7 s (6×6×6 k-mesh) on 4 vCPUs (Intel Xeon).", "PBEsol+U relaxation (14 atoms, 4×4×4 k-mesh, spin-polarised, 5 steps): 32 s on 4 vCPUs (Intel Xeon Platinum 8124M).", "PBEsol+U single point with band energies, 3 runs (14 atoms, 6×6×6 k-mesh, spin-polarised): from 8 s (bands at 10 k-points) to 29 s (bands at 21 k-points) on 4 vCPUs, summing to 52 s.", "PBEsol+U DFPT permittivity and Born charges with their ground state (14 atoms, 4×4×4 k-mesh, further k-points of its own for the field's response, spin-polarised): 21 s on 16 vCPUs (AMD EPYC).", "phono3py and FourPhonon, phonon Boltzmann transport with three-phonon scattering and randomly sampled four-phonon processes, after a fit of force constants to given forces (14 atoms, 729 three-phonon q-points): 85 s on 16 vCPUs (AMD EPYC).", "Together these used 5.9 vCPU-hours and 8 s of an H100."]}}